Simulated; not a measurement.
{"formula": "FrAuSiS3", "space_group": "C2/m", "property": "spin–orbit splittings at the band edges", "method": {"name": "r²SCAN with spin–orbit coupling", "program": "dft", "known_error": "In our tests on 11 semiconductors with no atom heavier than tellurium, r²SCAN's split-off energies were typically 5% under the measured ones (in Carrier and Wei, arXiv:cond-mat/0403409), while its gaps are usually too narrow, and its spin splittings have had only one test against measurement (Sakano et al., arXiv:1205.3005)."}, "notes": ["The bands, and so the gap, were made self-consistent with spin–orbit coupling, with no atom moved.", "The crystal has an inversion, which with time reversal keeps every level twofold, so no band's spins are split.", "Coordinates of k are in the reciprocal axes of the conventional cell.", "The remaining notes are on the crystal's structure and ground state.", "Nearly all the compounds of Fr from which the hull is built are copies of like elements' compounds, so a missing competing phase is likelier than usual.", "The gap in r²SCAN+rVV10 is typically 20 to 30% too narrow, by our tests."], "structure": {"cell": {"a": 13.048, "b": 7.252, "c": 7.955, "beta": 114.25}, "sites": [["Fr", "4i", 0.1639, 0, 0.7633], ["Au", "4g", 0, 0.2617, 0], ["Si", "4i", 0.439, 0, 0.6139], ["S", "4i", 0.3816, 0, 0.3156], ["S", "8j", 0.113, 0.2505, 0.3109]], "relaxed_in": "r²SCAN+rVV10", "starting_structure": "a guess, made by putting other elements into another crystal's structure, with its cell estimated from like compounds, by learned potentials and a fit to DFT's volumes"}, "values": {"r²SCAN_gap_without_the_coupling_eV": 2.34, "r²SCAN_gap_with_the_coupling_eV": 2.27, "valence_top_at": "Γ", "conduction_bottom_at": "zone-boundary point k = (0, 0, 0.5)", "valence_spin_splitting_meV": 0, "valence_spin_splitting_coefficient_α_eV_Å": 0, "conduction_spin_splitting_meV": 0, "conduction_spin_splitting_coefficient_α_eV_Å": 0}, "ground_state": {"method": "r²SCAN+rVV10", "program": "dft", "energy_above_hull_meV_per_atom": 0, "magnetic_order": "none"}, "notes_on_the_results": {"notes": ["Without the coupling, neither edge is a threefold level that lies clear of the other bands, so no split-off energy is given."]}, "run_times": {"this_property": ["r²SCAN single point, 2 runs (12 atoms): 14 s (30 k-points) and 45 s (120 k-points) on 4 vCPUs (Intel Xeon).", "r²SCAN single point with band energies (12 atoms, 30 k-points, bands at 76 k-points): 7 s on 16 vCPUs (AMD EPYC).", "r²SCAN single point with band energies, 2 runs (12 atoms, 30 k-points): 20 s (bands at 23 k-points) and 22 s (bands at 22 k-points) on 4 vCPUs (Intel Xeon).", "r²SCAN+SOC single point with band energies (12 atoms, 30 k-points, with a search for the band edges over many further k-points): 6.7 min on 16 vCPUs (Intel Xeon).", "Together these used 1.9 vCPU-hours."]}}